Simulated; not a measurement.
{"formula": "K2MgPd2O6", "space_group": "C2/m", "property": "refractive index and optical absorption", "method": {"name": "r²SCAN by independent particles, moved to HSE06's gap, without excitons, local fields, phonons or spin–orbit coupling", "program": "dft", "known_error": "In our tests on 54 crystals with direct gaps over 1.2 eV, it missed the refractive index measured below the gap by 3% on average, while Abbe numbers were about a quarter too high, and absorption near the edge was often only half the measured."}, "notes": ["If this gap lies between the filled and the empty d levels of Pd, excitations within that shell can absorb light far below it.", "The onsets share the error of HSE06's gap. We have no test on such crystals, and in our tests on nine compounds of Pd, Pt or Ir without moments, none an oxide, fluoride or chloride, HSE06 missed the measured gap by 0.3 eV on average, either way.", "Coordinates of k are in the reciprocal axes of the conventional cell.", "The remaining notes are on the crystal's structure and ground state.", "In our tests on compounds of Rh, Ir, Pd, Pt or Au with oxygen or a halogen, the gap in r²SCAN was typically 30 to 50% narrower than HSE06's, which may itself be too wide."], "structure": {"cell": {"a": 5.273, "b": 9.204, "c": 6.347, "beta": 105.85}, "sites": [["K", "4g", 0, 0.1651, 0], ["Mg", "2c", 0, 0, 0.5], ["Pd", "4h", 0, 0.334, 0.5], ["O", "4i", 0.2858, 0, 0.3299], ["O", "8j", 0.2253, 0.1716, 0.6689]], "relaxed_in": "r²SCAN", "starting_structure": "a guess, made by putting other elements into another crystal's structure, and relaxing or resizing it with learned potentials"}, "values": {"refractive_index_at_long_wavelengths": 2.23, "electronic_permittivity": 4.97, "refractive_index_at_589_nm": 2.36, "refractive_index_at_589_nm_by_polarisation": {"perpendicular to the ab plane": 2.1, "along a": 2.47, "along b": 2.48}, "birefringence_at_long_wavelengths": 0.308, "birefringence_at_589_nm": 0.377, "abbe_number": 12, "onset_of_direct_absorption_at_1_per_μm_eV": 3.45, "onset_above_band_gap_eV": 0.21, "onset_of_direct_absorption_at_10_per_μm_eV": 3.57, "direct_absorption_at_589_nm_per_μm": 0, "efficiency_of_an_ideal_solar_cell_0.5_μm_thick_by_direct_absorption_percent": 1.4}, "ground_state": {"method": "r²SCAN", "program": "dft", "energy_above_hull_meV_per_atom": 0, "magnetic_order": "none"}, "notes_on_the_results": {"notes": ["Every transition is moved up by 1.33 eV, which makes the least direct gap 3.45 eV, as in HSE06. The band gap in HSE06 is 3.24 eV, and without phonons nothing is absorbed between the two.", "The transition across r²SCAN's least direct gap, at a point near k = (0.1, 0.99, 0.09), is weak: its Kane energy 2|p|²/m is 0.22 eV, as a mean over polarisations. The first transition at that point whose mean Kane energy is 1 eV or more lies 1.71 eV higher.", "The polarisations' onsets lie close together: their spread, from where one reaches 1 per μm to where all do, is 0.07 eV.", "Up to 10 eV, the mean ε₂, smoothed by 0.1 eV, has peaks of 9.0 at 5.0 eV, 12 at 5.5 eV and 3.1 at 7.5 eV."]}, "run_times": {"this_property": ["HSE06 single point with band energies (11 atoms, 80 k-points, bands at 8 k-points): 16 s on 16 vCPUs (AMD EPYC).", "r²SCAN single point with independent-particle optics (11 atoms, 108 k-points, 93 bands, k·p interpolation between the k-points): 40 s on 4 vCPUs (AMD EPYC).", "r²SCAN single point with independent-particle optics (11 atoms, 108 k-points, 1 k-point for the optics, 27 empty bands): 12 s on 4 vCPUs (AMD EPYC).", "Together these used 7.7 vCPU-minutes."]}}